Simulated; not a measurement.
{"material": "amorphous In₁₉Si₁₇Se₆₄", "nominal_atomic_percent": {"In": 19.0, "Se": 64.0, "Si": 17.0}, "how_its_cells_were_made": "A learned potential (a NEP) cooled 6 melts of about 100 atoms (starting temperature 1200 K) at 0.7 K/ps, under 0.3 GPa, and another, PET-MAD, annealed them. VASP, in r²SCAN+rVV10 without spin, then relaxed each glass's atoms and volume at 0 K. The melts were cooled under a load, which was chosen to bring six trial glasses near their measured densities. So fast a quench leaves more disorder than a real glass has, and the composition may really crystallise or unmix.", "cell": "Number 2 of 6. One cell's values scatter about the glass's.", "atoms_in_the_cell": {"In": 20, "Se": 65, "Si": 17}, "structure": {"method": "A learned potential's quench, last relaxed in r²SCAN+rVV10 by our DFT code.", "cubic_cell_side_angstrom": 14.441, "positions_angstrom": {"In": [[9.41, 9.23, 10.85], [3.87, 13.77, 12.54], [12.89, 10.96, 9.73], [5.53, 11.58, 1.35], [1.06, 6.56, 1.05], [7.18, 6.13, 9.51], [4.08, 0.73, 1.66], [2.82, 6.62, 5.61], [7.24, 0.23, 13.77], [14.09, 5.83, 11.86], [4.66, 2.04, 5.58], [8.67, 3.07, 11.5], [1.87, 9.32, 8.86], [4.49, 9.92, 6.64], [9.43, 0.16, 5.61], [1.59, 3.39, 14.01], [7.28, 6.9, 12.9], [5.9, 9.31, 10.46], [3.82, 4.86, 2.57], [9.72, 4.58, 6.67]], "Se": [[3.77, 7.72, 7.97], [11.64, 11.19, 6.06], [9.01, 5.75, 11.3], [11.53, 8.04, 11.69], [1.45, 5.38, 3.48], [7.7, 0.32, 1.89], [10.76, 14.41, 7.82], [1.47, 1.52, 1.49], [10.19, 11.51, 9.73], [0.66, 2.33, 8.42], [13.08, 8.4, 4.3], [3.72, 4.17, 6.88], [1.1, 9.08, 1.5], [14.04, 12.93, 8.55], [11.84, 9.09, 0.65], [13.42, 14.14, 5.18], [12.25, 5.14, 3.35], [5.2, 2.71, 3.07], [8.21, 0.07, 11.18], [7.59, 12.93, 5.02], [6.83, 6.68, 0.98], [12.68, 4.84, 9.94], [3.5, 14.09, 10.02], [1.99, 12.73, 13.96], [6.15, 9.93, 4.71], [7.54, 9.54, 12.6], [1.36, 2.34, 4.73], [2.6, 11.59, 7.46], [8.07, 10.97, 1.78], [10.9, 6.83, 6.51], [0.39, 5.47, 6.91], [13.86, 8.75, 8.81], [3.29, 5.35, 0.02], [9.55, 7.94, 3.12], [2.56, 9.12, 4.67], [1.09, 1.57, 12.26], [13.71, 11.26, 12.32], [5.16, 6.58, 4.06], [9.55, 2.95, 8.77], [10.65, 13.57, 3.16], [2.56, 0.53, 5.69], [13.16, 14.18, 0.32], [10.37, 5.71, 0.23], [3.21, 10.36, 10.95], [6.83, 1.26, 6.89], [0.48, 8.15, 12.64], [8.03, 8.5, 8.75], [4.46, 9.18, 1.34], [12.03, 14.31, 11.16], [5.96, 11.35, 8.79], [5.22, 6.82, 11.15], [4.14, 13.01, 2.94], [11.11, 2.84, 12.52], [10.77, 2.54, 5.29], [13.91, 11.58, 2.85], [7.8, 3.05, 14.07], [10.24, 12.27, 13.48], [1.86, 5.18, 10.57], [13.84, 4.83, 14.34], [11.03, 2.23, 1.59], [5.94, 12.33, 13.28], [8.45, 4.45, 3.33], [4.79, 1.5, 13.69], [7.06, 4.97, 7.12], [6.24, 3.08, 10.29]], "Si": [[3.84, 11.97, 9.4], [0.29, 4.5, 9.11], [8.84, 6.17, 1.84], [12.33, 13.05, 13.01], [12.44, 13.16, 7.0], [1.53, 3.48, 6.68], [11.3, 6.98, 4.27], [13.46, 9.41, 2.26], [12.94, 9.15, 13.07], [7.31, 2.97, 8.32], [10.06, 13.2, 11.38], [12.33, 12.37, 4.26], [10.04, 3.45, 14.37], [0.87, 0.21, 14.08], [10.56, 3.62, 3.29], [8.4, 12.85, 2.9], [4.55, 8.79, 3.55]]}}, "density": {"method": "The volume that VASP's r²SCAN+rVV10 gave after the learned potential's quench.", "known_error": "It was about 4% under the measured density in 32 chalcogenide glasses and films.", "g_per_cm3": 4.36}, "thermal_conductivity": {"method": "Calculated by the harmonic theory of Allen and Feldman, in r²SCAN+rVV10 without spin, by our plane-wave PAW DFT code. That relaxed the cell's atoms again at its volume, to 0.003 eV/Å, and found its force constants by perturbation theory, at 300 eV and Γ. They were interpolated to 4×4×4 wavevectors, with the long-ranged forces of the Born charges. A mode's diffusivity sums its couplings to the others by the heat flux, and we gave that sum's delta function a Gaussian's standard deviation of 0.45 meV, which is four spacings of the lower half of the modes. The modes have Bose–Einstein statistics, and the structure is frozen at every temperature. Anharmonicity, the long free paths of sound waves, any electrons' heat and a film's interfaces are left out.", "known_error": "It usually reads low, and it failed its check on changes. For about 35 chalcogenide glasses and films at room temperature, it gave a median of about 0.75 of the measured value, and 0.6 to 1.15 for eight in ten. Most bulk selenides read about 0.7, as did Ge₂Sb₂Te₅, the best-measured film, while one laboratory's films and two Te-rich glasses mostly read high. It followed the changes among bulk Ge–Ga–Se glasses, but among like tellurides it did worse than assuming none. Other temperatures are unchecked, and many such glasses soften or crystallise below 600 K.", "at_300_k_w_per_m_k": 0.161, "along_x_y_and_z_at_300_k_w_per_m_k": [0.132, 0.167, 0.183], "by_temperature_w_per_m_k": {"100 K": 0.14, "150 K": 0.151, "200 K": 0.156, "250 K": 0.159, "300 K": 0.161, "400 K": 0.163, "500 K": 0.163, "600 K": 0.164}}, "dielectric_response": {"method": "Perturbation theory in r²SCAN+rVV10 by our DFT code, on one shifted k-point, with the ions' part from the harmonic modes at Γ. One soft mode can dominate that part in a cell.", "known_error": "These weren't checked against measurements, and defect levels in a quenched cell's gap can inflate them. In 99 chalcogenide cells the electronic constant was a median 6% above that of a method in VASP, and the static one 9%.", "electronic_dielectric_constant": 5.79, "static_dielectric_constant": 11.2, "mean_born_charges_e": {"In": 2.75, "Se": -1.46, "Si": 2.34}}, "run_times": ["r²SCAN+rVV10 relaxation, perturbation theory with a field and Allen–Feldman sums in our DFT code (102 atoms): 1,033 s on 16 vCPUs (AMD EPYC)."]}